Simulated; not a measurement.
{"formula": "SrCr(PO4)2", "space_group": "C2/m", "property": "effective masses", "method": {"name": "r²SCAN+U without spin–orbit coupling or phonons, as the bare bands' conductivity masses, averaged over each edge's carriers at 300 K", "program": "The DFT code and BoltzTraP2 26.3.1"}, "notes": ["A carrier's mass is the harmonic mean over directions.", "The distance to the next band is the least at one k-point, among the states within 0.1 eV of the edge.", "A density-of-states mass is that of one band with both spins which would hold as many carriers.", "The moments are held in their order, which a real crystal may have lost at 300 K. Another order, even of nearly the same energy, can halve or double a heavy mass.", "These masses can depend strongly on the U, and with the same U two codes differed by a quarter in one of our tests. Real carriers in such a crystal may hop as small polarons, which are left out.", "Coordinates of k are in the reciprocal axes of the conventional cell.", "The remaining notes are on the crystal's structure and ground state.", "r²SCAN+U can choose the wrong magnetic order, or give one to a crystal that really has none."], "caution": "Some of these results are doubtful; see the notes after them.", "values": {"electron_mass_mₑ": 1.4, "electron_masses_by_direction_mₑ": {"along a": 0.54, "along b": 5.0, "normal to the ab plane": 21}, "electron_density_of_states_mass_mₑ": 1.9, "effective_density_of_conduction_states_at_300_K_per_cm3": 6.6e+19, "conduction_bottom_at": "Γ", "distance_to_the_next_conduction_band_of_its_spin_eV": 2.96, "distance_to_the_conduction_bottom_of_the_other_spin_eV": 2.31, "hole_mass_mₑ": 4.2, "hole_masses_by_direction_mₑ": {"along b": 2.6, "normal to the ab plane": 3.8, "along a": 13}, "hole_density_of_states_mass_mₑ": 5.2, "effective_density_of_valence_states_at_300_K_per_cm3": 2.9e+20, "valence_top_at": "near k = (0, 0.46, 0.5)", "distance_to_the_next_valence_band_of_its_spin_eV": 0.27, "distance_to_the_valence_top_of_the_other_spin_eV": 0.35}, "structure": {"cell": {"a": 7.847, "b": 5.166, "c": 7.358, "beta": 94.75}, "sites": [["Sr", "2a", 0, 0, 0], ["Cr", "2c", 0, 0, 0.5], ["P", "4i", 0.3713, 0, 0.7123], ["O", "4i", 0.2327, 0, 0.5494], ["O", "4i", 0.3074, 0, 0.9], ["O", "8j", 0.0192, 0.2544, 0.3086]], "relaxed_in": "r²SCAN+U (U = 1 eV on Cr)", "starting_structure": "a calculated one from the Open Quantum Materials Database"}, "ground_state": {"method": "r²SCAN+U", "program": "dft", "energy_above_hull_meV_per_atom": 11, "magnetic_order": "ferromagnetic", "kind_of_order_is_decided_in_this_method": false}, "notes_on_the_results": {"notes": ["HSE06 puts the valence top near k = (0, 0.25, 0.5), so the holes' masses may differ from these.", "The gap of these bands, 0.25 eV, is well under HSE06's, 1.88, but HSE06 can overstate the gaps of such compounds, so either may be the nearer.", "The real crystal may be a metal, without these band edges.", "The remaining notes are on the crystal's structure and ground state.", "The magnetic order is undecided, since the lowest states are too close to rank with confidence.", "The gap depends on the order: in r²SCAN+U and on the same k-points, another state, with opposed spins and no net moment, has a gap that is 0.37 eV wider.", "In our tests on oxides of tetravalent or pentavalent Cr, so narrow a gap in r²SCAN with a U was typically a quarter of HSE06's. So it may be several times too narrow, though the only one that we could set against measurement was too wide."], "on_the_method": {"known_error": "We have no test on magnets or on bands as narrow as its holes', whose masses depend strongly on the functional and the U, and whose real carriers often hop as small polarons."}}, "run_times": {"this_property": ["r²SCAN+U single point with band energies, 5 runs (12 atoms, 288 k-points, spin-polarised): from 15 s (bands at 105 k-points) to 30 s (bands at 320 k-points) on 16 vCPUs (AMD EPYC), summing to 1.9 min.", "BoltzTraP2, band interpolation and Boltzmann transport (12 atoms, 5 bands, 629 irreducible k-points): 10 s on 4 vCPUs (AMD EPYC).", "Together these used 31 vCPU-minutes."]}}